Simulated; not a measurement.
{"formula": "YMgZn4", "space_group": "P6/mmm", "property": "relaxed structure and formation energy", "method": {"name": "r²SCAN", "program": "dft", "known_error": "On alloys and other crystals with few anions or none in our tests, it missed measured formation enthalpies by 0.05 eV per atom and volumes by 1.5% on average. Its competing phases and elements may have used one too. Put on one zero, their energies agreed within 0.13 meV per atom in nine of ten, but about one magnetic run in fifty ended in another state."}, "notes": ["A learned potential took the relaxation's first steps, and DFT finished it. No distortion of lower symmetry was looked for, except any that an order of spins or orbitals brings, so the crystal may be unstable against one.", "The hull is built from a list of measured and predicted phases of these elements, in the same method. Most of those were relaxed by a learned potential and then loosely by DFT, which in a few left the potential's cell as it was.", "In our tests the cohesive energies of 22 transition metals missed by 0.4 eV per atom on average, and a compound carries its elements' errors in proportion.", "The states at the Fermi level are averaged over about 0.1 eV.", "The formation energy is relative to hcp Y (ferromagnetic in r²SCAN, unlike the real metal; the moments lower that metal by about 40 meV per Y atom), hcp Mg and hcp Zn.", "Our list of phases has no other structure of this formula, so none was compared."], "values": {"formation_energy_eV_per_atom": -0.327, "energy_above_hull_meV_per_atom": 0, "cohesive_energy_eV_per_atom": 2.28, "band_gap_eV": 0.0, "states_at_fermi_level_per_eV_per_atom": 0.48, "unenhanced_sommerfeld_coefficient_mJ_per_K2_per_mol_of_atoms": 1.13, "density_g_per_cm3": 5.7, "volume_Å3_per_atom": 18.19, "magnetic_order": "none", "dimensions_of_bonding": 3, "is_polar": false, "nearest_neighbours_Å": {"Zn–Zn": 2.48, "Mg–Zn": 2.89, "Y–Zn": 3.14}, "neighbours": {"Y": "12 Zn at 3.14 Å and 2 Mg at 3.41 Å", "Mg": "12 Zn at 2.89 Å and 2 Y at 3.41 Å", "Zn": "4 Zn (3 at 2.48 and 1 at 2.95 Å), 3 Mg at 2.89 Å and 3 Y at 3.14 Å"}, "lowest_mixture_of_other_formulas": [{"formula": "YMgZn5", "space_group": "Pnma", "share_of_atoms": 0.778, "formation_energy_eV_per_atom": -0.318, "structure_is_by_analogy": true}, {"formula": "YMgZn2", "space_group": "Fm-3m", "share_of_atoms": 0.222, "formation_energy_eV_per_atom": -0.361, "structure_is_from": "the Materials Project"}], "energy_above_that_mixture_meV_per_atom": 0}, "structure": {"cell": {"a": 4.299, "c": 6.817}, "sites": [["Y", "1a", 0, 0, 0], ["Mg", "1b", 0, 0, 0.5], ["Zn", "4h", "1/3", "2/3", 0.2833]], "relaxed_in": "r²SCAN", "before_relaxation": {"source": "a calculated one from the Alexandria database", "space_group": "P6/mmm", "cell": {"a": 4.349, "c": 6.866}, "sites": [["Y", "1a", 0, 0, 0], ["Mg", "1b", 0, 0, 0.5], ["Zn", "4h", "1/3", "2/3", 0.277]]}}, "notes_on_the_results": {"notes": ["The relaxed crystal is itself among the listed phases, one from Alexandria.", "No lower state came from starting with parallel or opposed spins."]}, "run_times": {"relaxation_and_ground_state": ["The learned potential PET-MAD, first guess at the structure, which DFT may not use (6 atoms): 12 s on 4 vCPUs (AMD EPYC).", "r²SCAN single point, 11 runs: from 4 s (6 atoms, 320 k-points, spin-polarised, light settings) to 16 s (12 atoms, 256 k-points, spin-polarised, light settings) on 4 vCPUs, summing to 94 s.", "r²SCAN relaxation (6 atoms, 486 k-points, 8 steps): 13 s on 4 vCPUs (Intel Xeon 6975P-C).", "r²SCAN single point with band energies (6 atoms, 486 k-points, bands at 174 k-points): 12 s on 4 vCPUs (Intel Xeon 6975P-C).", "Together these used 8.7 vCPU-minutes."]}}